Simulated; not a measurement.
{"formula": "AuAsOS", "space_group": "P2_1", "property": "Bader charges", "method": {"name": "r²SCAN, with Bader's analysis of the density", "program": "our DFT code", "known_error": "In our tests on over 100 crystals, our DFT code's and VASP's mean charges of an element differed by 0.01 e in the median, and by about 0.3 e at most, in perchlorates, where our DFT code's match a calculation with all the electrons."}, "notes": ["Sites are numbered by element in the order of the structure's list, and are given only where an element's atoms differ by 0.05 e or more.", "A Bader charge is not an oxidation state: in a salt it's usually smaller, and in an alloy it also counts how the atoms share the space.", "Our own script averages the atoms' charges, and gives any maximum of the density on a bond between two like atoms of a non-metal or metalloid to those atoms.", "The values leave out spin–orbit coupling.", "The remaining notes are on the crystal's structure and ground state.", "In our tests on compounds of Rh, Ir, Pd, Pt or Au with oxygen or a halogen, the gap in r²SCAN was typically 30 to 50% narrower than HSE06's, which may itself be too wide.", "With spin–orbit coupling a gap in r²SCAN is usually too narrow, so it needn't be nearer the real one than the gap without."], "caution": "The crystal's structure or ground state is in some doubt; see the notes after the results.", "structure": {"cell": {"a": 6.607, "b": 4.559, "c": 12.325, "beta": 98.16}, "sites": [["Au", "2a", 0.0544, 0, 0.1866], ["Au", "2a", 0.3406, 0.2102, -0.0003], ["As", "2a", 0.0335, 0.7502, 0.5926], ["As", "2a", 0.452, 0.3899, 0.7046], ["O", "2a", 0.0804, -0.077, 0.466], ["O", "2a", 0.2971, 0.6286, 0.6151], ["S", "2a", 0.2229, 0.2003, 0.8141], ["S", "2a", 0.3598, 0.2465, 0.1874]], "relaxed_in": "r²SCAN", "starting_structure": "a calculated one from the Open Quantum Materials Database"}, "values": {"mean_charges_e": {"Au": 0.15, "As": 1.52, "O": -1.21, "S": -0.46}, "charges_of_unlike_sites_e": {"As1": 1.81, "As2": 1.23}, "mean_basin_volumes_Å3": {"Au": 29.3, "As": 19.2, "O": 16.5, "S": 23.5}}, "ground_state": {"method": "r²SCAN", "program": "our DFT code", "energy_above_hull_meV_per_atom": 65, "magnetic_order": "none"}, "notes_on_the_results": {"notes": ["The basins leave out 4% of the cell, where the density is under 0.001 electrons per bohr³.", "The remaining notes are on the crystal's structure and ground state.", "The crystal's relaxation moved far from the starting structure."]}, "run_times": {"this_property": ["Our DFT code, r²SCAN single point with Bader charges (16 atoms, 120 k-points): 18 s on 16 vCPUs (AMD EPYC)."]}}